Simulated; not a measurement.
{"series": "In adatoms on metals' bcc (110) faces", "what_changes": "the substrate's metal", "about": "These values are gathered from the members' own records, and the series may have further members that aren't given here. A pair of members is compared in the methods that have both. The methods disagree on it if two put it in opposite orders, each by more than any stated margin, and it's otherwise too close to tell if one is within that margin. Signs are counted likewise. A percentage is null where the mean size is within the margin. Agreement between methods doesn't show that they're right.", "quantities": [{"quantity": "barrier for hopping, in the easiest direction, in eV", "methods_and_checks": ["Plane-wave PAW in the DFT code. Sites and paths were searched on a learned potential that was corrected to each member's first method, and were converged in every semilocal one, while any hybrid's values are single points. A barrier for hopping is the highest saddle on the lowest route that was found from the adatom's lowest site to a copy of it, less that site's energy. On flat faces, mostly of metals, r²SCAN+rVV10's barriers have a median error of 26% against 87 measurements, which misses our mark of 20%."], "members": [{"member": "V(110)", "note": "Its own record lists a doubt.", "PBEsol": 0.026, "r²SCAN+rVV10": 0.017, "RPBE": 0.017}, {"member": "Fe(110)", "RPBE": 0.068, "r²SCAN+rVV10": 0.09}, {"member": "Nb(110)", "r²SCAN+rVV10": 0.127, "PBEsol": 0.142, "RPBE": 0.078}, {"member": "Mo(110)", "r²SCAN+rVV10": 0.287, "PBEsol": 0.263, "RPBE": 0.2}, {"member": "Ta(110)", "r²SCAN+rVV10": 0.14, "PBEsol": 0.137, "RPBE": 0.054}, {"member": "W(110)", "r²SCAN+rVV10": 0.299, "PBEsol": 0.273, "RPBE": 0.186}], "agreement": {"margin": 0.02, "RPBE against r²SCAN+rVV10": {"on_each_member's_sign": {"agree": 5, "disagree": 0, "too_close_to_tell": 1}, "on_each_pair's_order": {"agree": 11, "disagree": 0, "too_close_to_tell": 4}, "mean_difference": -0.0595, "mean_absolute_difference_as_percent_of_the_mean_size": 37.2, "mean_absolute_difference_in_changes_between_members_as_percent_of_their_mean_size": 39.6}, "PBEsol against r²SCAN+rVV10": {"on_each_member's_sign": {"agree": 4, "disagree": 0, "too_close_to_tell": 1}, "on_each_pair's_order": {"agree": 8, "disagree": 0, "too_close_to_tell": 2}, "mean_difference": -0.0058, "mean_absolute_difference_as_percent_of_the_mean_size": 8.9, "mean_absolute_difference_in_changes_between_members_as_percent_of_their_mean_size": 15.9}}}, {"quantity": "adsorption energy, in eV", "methods_and_checks": ["Plane-wave PAW in the DFT code. Sites and paths were searched on a learned potential that was corrected to each member's first method, and were converged in every semilocal one, while any hybrid's values are single points. An adsorption energy is from the clean slab and the free atom, and is negative where the atom binds. Against 26 measured adsorption energies of metal atoms, nearly all on metals, r²SCAN+rVV10's median error is 26% (0.53 eV; always guessing the measured median gives 15%), and it binds too strongly in 21. That misses our mark of 10%."], "members": [{"member": "V(110)", "note": "Its own record lists a doubt.", "PBEsol": -3.145, "r²SCAN+rVV10": -3.112, "RPBE": -2.482}, {"member": "Fe(110)", "RPBE": -2.689, "r²SCAN+rVV10": -3.443}, {"member": "Nb(110)", "r²SCAN+rVV10": -3.014, "PBEsol": -3.014, "RPBE": -2.313}, {"member": "Mo(110)", "r²SCAN+rVV10": -3.332, "PBEsol": -3.331, "RPBE": -2.558}, {"member": "Ta(110)", "r²SCAN+rVV10": -3.226, "PBEsol": -3.138, "RPBE": -2.441}, {"member": "W(110)", "r²SCAN+rVV10": -3.404, "PBEsol": -3.367, "RPBE": -2.606}], "agreement": {"margin": 0.02, "all methods": {"on_each_member's_sign": {"agree": 6, "disagree": 0}, "on_each_pair's_order": {"agree": 14, "disagree": 1}}, "RPBE against r²SCAN+rVV10": {"on_each_member's_sign": {"agree": 6, "disagree": 0}, "on_each_pair's_order": {"agree": 14, "disagree": 1}, "mean_difference": 0.74, "mean_absolute_difference_as_percent_of_the_mean_size": 22.7, "mean_absolute_difference_in_changes_between_members_as_percent_of_their_mean_size": 35.6}, "PBEsol against r²SCAN+rVV10": {"on_each_member's_sign": {"agree": 5, "disagree": 0}, "on_each_pair's_order": {"agree": 9, "disagree": 0, "too_close_to_tell": 1}, "mean_difference": 0.0186, "mean_absolute_difference_as_percent_of_the_mean_size": 1.0, "mean_absolute_difference_in_changes_between_members_as_percent_of_their_mean_size": 27.9}}}]}